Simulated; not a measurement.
{"formula": "YMnSi", "space_group": "Pnma", "property": "Bader charges", "method": {"name": "r²SCAN, with Bader's analysis of the density", "program": "our DFT code", "known_error": "In our tests on over 100 crystals, our DFT code's and VASP's mean charges of an element differed by 0.01 e in the median, and by about 0.3 e at most, in perchlorates, where our DFT code's match a calculation with all the electrons."}, "notes": ["A Bader charge is not an oxidation state: in a salt it's usually smaller, and in an alloy it also counts how the atoms share the space.", "Our own script averages the atoms' charges, and gives any maximum of the density on a bond between two like atoms of a non-metal or metalloid to those atoms.", "Electrons between the atoms, as in an electride, count as an atom's unless the density has a maximum there.", "The remaining notes are on the crystal's structure and ground state.", "A non-collinear magnetic order, of which none was calculated, may be lower.", "r²SCAN can give a metal moments that are too large, or that the real one lacks, and can choose the wrong order.", "r²SCAN's large moments on Mn made several metals' volumes over 5% too large in our tests."], "caution": "The crystal's structure or ground state is in some doubt; see the notes after the results.", "values": {"mean_charges_e": {"Y": 1.57, "Mn": 0.13, "Si": -1.7}, "mean_basin_volumes_Å3": {"Y": 15.8, "Mn": 16.3, "Si": 25.4}}, "structure": {"cell": {"a": 6.983, "b": 4.123, "c": 7.997}, "sites": [["Y", "4c", 0.018, 0.25, 0.1836], ["Mn", "4c", 0.1445, 0.25, 0.5619], ["Si", "4c", 0.2795, 0.25, 0.8864]], "relaxed_in": "r²SCAN", "starting_structure": "a calculated one from the Materials Cloud three-dimensional crystals database, as copied in the data set Massive Atomic Diversity"}, "ground_state": {"method": "r²SCAN", "program": "our DFT code", "energy_above_hull_meV_per_atom": 16, "magnetic_order": "antiferromagnetic"}, "notes_on_the_results": {"notes": ["The remaining notes are on the crystal's structure and ground state.", "The crystal lies 16 meV per atom above another structure of this formula, one from the Materials Project in space group P4/nmm."]}, "run_times": {"this_property": ["Our DFT code, r²SCAN single point with Bader charges (12 atoms, 360 k-points, spin-polarised): 49 s on 16 vCPUs (AMD EPYC)."]}}